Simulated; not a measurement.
{"formula": "CuAlS2", "space_group": "I-42d", "property": "infrared spectrum", "method": {"name": "r²SCAN, from the harmonic vibrations at Γ and the Born charges", "program": "dft", "known_error": "In our tests of r²SCAN on 200 measured infrared and Raman lines of 41 crystals, half of the frequencies were within 1.6% and nine in ten within 7%, soft ones worst, but no intensity was compared with a measurement."}, "notes": ["By symmetry, the optical modes are A1 + 3B1, seen in Raman spectra alone; 3B2 + 6E, seen in both Raman and infrared spectra; and 2A2, seen in neither.", "The lines are at their harmonic, transverse frequencies. Stability away from Γ wasn't calculated. Only some are described one by one, mostly the strongest. Intensities are areas, averaged over directions and for a mole of the formula as it's written. A relative one has the largest as 100. Brackets give the direction of the field that is absorbed. Only the main shares of the kinetic energy are given. A line with no motion named may still stretch bonds.", "The remaining notes are on the crystal's structure and ground state.", "r²SCAN puts Cu's and Ag's filled d levels too high, so such a compound's gap is typically 0.6 to 1.1 eV too narrow, and can close."], "structure": {"cell": {"a": 5.294, "c": 10.478}, "sites": [["Cu", "4a", 0, 0, 0], ["Al", "4b", 0, 0, 0.5], ["S", "8d", 0.2568, 0.25, 0.125]], "relaxed_in": "r²SCAN", "starting_structure": "a measured one from the Crystallography Open Database"}, "values": {"infrared_active_lines": 9, "strongest_line_cm-1": 438, "its_intensity_km_per_mol": 655, "total_intensity_km_per_mol": 1337, "highest_polar_longitudinal_frequency_cm-1": 492, "lines": [{"frequency_cm-1": 82, "symmetry": "E (⊥ c)", "relative_intensity": 0, "raman_active": true, "kinetic_energy": "Cu 81%, S 16%"}, {"frequency_cm-1": 268, "symmetry": "E (⊥ c)", "relative_intensity": 7, "raman_active": true, "kinetic_energy": "S 83%", "motion": "stretches Cu–S"}, {"frequency_cm-1": 271, "symmetry": "B2 (∥ c)", "relative_intensity": 12, "raman_active": true, "kinetic_energy": "S 79%", "motion": "stretches Cu–S"}, {"frequency_cm-1": 430, "symmetry": "E (⊥ c)", "relative_intensity": 25, "raman_active": true, "kinetic_energy": "Al 63%, S 37%", "motion": "stretches Al–S"}, {"frequency_cm-1": 438, "symmetry": "E (⊥ c)", "relative_intensity": 100, "raman_active": true, "kinetic_energy": "Al 53%, S 47%", "motion": "stretches Al–S"}, {"frequency_cm-1": 442, "symmetry": "B2 (∥ c)", "relative_intensity": 58, "raman_active": true, "kinetic_energy": "S 54%, Al 46%", "motion": "stretches Al–S"}], "all_absorbing_lines_cm-1": [82, 118, 144, 215, 268, 271, 430, 438, 442], "their_relative_intensities": [0, 0, 0, 1, 7, 12, 25, 100, 58]}, "measured": ["The measured highest Raman-active phonon that isn't an LO mode is 446 cm⁻¹, at room temperature, by Raman scattering, on a single crystal (Bairamov et al., Journal of Applied Physics, 1996).", "A measured frequency includes anharmonicity, which a harmonic one leaves out, and a mode that the measurement doesn't see can lie higher."], "ground_state": {"method": "r²SCAN", "program": "dft", "energy_above_hull_meV_per_atom": 0, "magnetic_order": "none"}, "notes_on_the_results": {"notes": ["The Born charges, as means over directions and each element's atoms, are 0.62 for Cu, 2.68 for Al and −1.65 for S."]}, "run_times": {"this_property": ["r²SCAN DFPT Γ-point phonons, permittivity and Born charges with their ground state (8 atoms, 5×5×5 k-mesh, 6×6×6 k-mesh for the field's response in a reduced basis): 66 s on 16 vCPUs (AMD EPYC)."]}}